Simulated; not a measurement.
{"film": "amorphous Ga₂O₃", "defect": "one H in an oxygen vacancy", "method": "Plane-wave PAW DFT in VASP 6.6.1, with the potentials In_d, Ga_d_GW, Zn, O and H, at 450 eV, in a periodic amorphous cell of about 72 metal atoms, made self-consistent at the one k-point (¼, ¼, ¼). Each run begins with a rough one in PBEsol, which in a charged cell gives a BRMIX warning, as it starts from neutral atoms. Every run is a single point at a structure that r²SCAN relaxed in our DFT code, in a cell that a learned potential had quenched. A defect's structure is a minimum from a search about one site. It needn't be the lowest there, nor its charge the stable one. The cell has one defect for about 100 O, and a uniform background cancels any charge. Its O are matched to the perfect film's by the least movement, which also names any vacant site, and a distance from the defect is from the nearest of that site and its H. r²SCAN and LAK are meta-GGAs, and HSE06 is a screened hybrid. A hyperfine coupling, as ESR or ENDOR sees it, is between the cell's one unpaired electron and a nucleus, with the atoms at rest, scalar relativity and no spin–orbit coupling. It has an isotropic (Fermi contact) part and a dipolar one, and its principal values include both. The core's polarisation is included for O, and left out for the metals. The nuclear g-factors are 5.586 for ¹H, −0.758 for ¹⁷O, 1.231 for ¹¹⁵In, 1.344 for ⁶⁹Ga and 0.350 for ⁶⁷Zn, from PySCF's table. An atom's spin is that within its own sphere, so the atoms' spins add up to less than one, and H's small sphere holds only about 37% of a neutral H atom's. The spread is the share of the atoms over which the spin lies, by the participation ratio of their spins' sizes. The pattern's standard deviation is that in field of all the ESR lines together, resolved splittings included, from the couplings of all the cell's In, Ga and H, taken as those isotopes, over all directions, at a g of 2 and in a much greater field. It isn't one line's width, and where one nucleus gives most of it, ESR may see separate lines. In, Ga and Zn count as bonded to O within 2.65, 2.35 and 2.5 Å, and to H within 2.45, 2.2 and 2.25, and H to O within 1.3.", "film's_making": "The film is modelled by 8 cubic, periodic and stoichiometric cells of 180 atoms, with no surface and no hydrogen of their own. A learned potential cooled each from a melt, at 10 K/ps from 1,900 to 700 K, at no pressure. r²SCAN relaxed the cells to zero pressure, though a cube keeps a shear stress of about 1 GPa, and aged them: it put a vacancy (neutral, and +2) or a proton at each O, or a hydride beside each metal atom, relaxed, undid that and relaxed again, and kept any form that was over 0.04 eV lower with no O–O or metal–metal bond. A wider search can still find lower ones. A sputtered or ALD film isn't made so, and its structure may differ.", "known_errors": "Such a form is almost never the stable one, and many sites have none. Of about 2,100, 99% lay over the mean of the two neighbouring charges in HSE06, and a neutral H atom by 1.7 to 3.2 eV. In eight small radicals in r²SCAN, each element's largest principal values were on average within 3% of those of PySCF with all electrons. In another, whose spin lies in a p orbital of O, r²SCAN's isotropic part there was 50% too large, and HSE06's 4%. At a Zn with spin in its d shell, the core's term that is left out can exceed the isotropic coupling. In six defects' cells in r²SCAN, four k-points moved the largest isotropic coupling by at most 3%, though in three the gap closed, so a larger cell, which wasn't tried, might not hold the electron so. LAK's and HSE06's values are at r²SCAN's structure, and would differ at their own. No second code has repeated a film.", "lab_check": "Against the largest principal values at ten nuclei, of interstitial Zn in ZnSe, H in CaF₂, muonium in MgO and the radicals ZnH, GaO and InO, HSE06's median miss was 5%, with eight within 30%, which passes our bars of 15% and three quarters. r²SCAN's was 5%, and LAK's 6%. But the only Ga and In among them, in GaO and InO, were 46 and 68% too small in HSE06, 30 and 44% in r²SCAN, and 10 and 12% in LAK. We found no measured coupling of a vacancy, or in a film.", "series": "Hyperfine couplings: single H atoms in oxygen vacancies in amorphous Ga₂O₃", "cell": {"name": "cell 4, site 93", "atoms_with_no_defect": "Ga72 O108", "side_Å": 12.82, "film's_density_g/cm³": 5.26}, "charge": "0", "hydrogen_is": "H on metal", "metals_about_the_vacant_site_in_the_perfect_film": "Ga4", "atoms_within_4_Å_of_the_defect_or_described_below,_by_their_numbers_in_this_cell,_xyz_in_Å": "the vacant site: 0.38 -0.09 0.34; H 179: 0.00 0.00 0.00; Ga 41: 1.16 1.17 0.98; Ga 45: -1.52 0.71 -0.34; Ga 31: 1.25 -1.58 1.26; Ga 38: 0.38 -1.00 -1.71; O 113: 1.74 -1.68 -0.54; O 94: -0.58 1.95 1.10; O 131: -1.30 -0.21 -2.00; O 88: -0.38 -1.20 2.40; O 176: 1.37 0.72 -2.04; O 139: -2.69 -0.23 0.72; O 110: 1.68 0.99 2.80; O 79: 2.24 2.49 0.39; O 134: -0.62 -2.76 -1.45; Ga 10: -2.10 -0.45 2.47; O 135: 0.47 -3.30 1.32; O 157: -2.36 2.28 -0.97; O 125: 2.76 -1.73 2.36; Ga 7: 3.19 0.35 -2.20; O 99: 1.42 -1.84 -3.04; Ga 16: 0.27 -3.91 -0.37; Ga 9: -1.04 -3.07 2.50; Ga 49: 2.60 -0.37 3.61; Ga 61: 1.93 2.52 3.77", "about_this_form": ["In r²SCAN this form's highest filled level lies over the conduction edge or within 0.3 eV of it, so in a larger cell the band may take its electrons."], "electrons": "one more than O²⁻, OH⁻, H⁻ and H₂ need", "spin's_spread": {"r²SCAN": 0.047, "LAK": 0.045, "HSE06": 0.042}, "atom_with_the_most_spin_in_its_sphere": {"r²SCAN": "Ga 41", "LAK": "Ga 41", "HSE06": "Ga 41"}, "nuclei,_which_are_any_H_and_the_atoms_with_the_most_spin_or_contact_density": [{"nucleus": "¹H of atom 179", "neighbours_(and_how_many_O_each_metal_has)": "Ga at 1.71 Å (4 O), Ga at 1.92 Å (3 O), Ga at 2.02 Å (5 O); nearest O at 2.31 and 2.40 Å", "spin_in_s,_p_and_d": {"r²SCAN": "0.022 0.004 0.000", "LAK": "0.018 0.005 0.000", "HSE06": "0.020 0.005 0.000"}, "isotropic_coupling_MHz": {"r²SCAN": 89, "LAK": 71, "HSE06": 80}, "principal_values_MHz": {"r²SCAN": [79, 81, 108], "LAK": [60, 63, 91], "HSE06": [69, 71, 100]}}, {"nucleus": "⁶⁹Ga of atom 41", "neighbours": "O at 1.80, 1.90 and 1.91 Å; H at 1.92 Å; nearest metal Ga at 2.77 Å", "from_the_defect_Å": 1.62, "in_the_perfect_film": "O at 1.77, 1.85, 1.86 and 1.87 Å; nearest metal Ga at 2.90 Å", "moved_from_there_Å": 0.28, "spin_in_s,_p_and_d": {"r²SCAN": "0.099 0.086 0.006", "LAK": "0.103 0.089 0.006", "HSE06": "0.103 0.090 0.009"}, "isotropic_coupling_MHz": {"r²SCAN": 1959, "LAK": 2034, "HSE06": 2010}, "principal_values_MHz": {"r²SCAN": [1902, 1904, 2071], "LAK": [1972, 1975, 2156], "HSE06": [1951, 1952, 2128]}}, {"nucleus": "⁶⁹Ga of atom 31", "neighbours": "O at 1.87, 1.87, 1.89 and 2.02 Å; nearest metal Ga at 2.77 Å", "from_the_defect_Å": 1.95, "in_the_perfect_film": "O at 1.86, 1.86, 1.93, 1.94 and 2.08 Å; nearest metal Ga at 2.92 Å", "moved_from_there_Å": 0.14, "spin_in_s,_p_and_d": {"r²SCAN": "0.045 0.044 0.014", "LAK": "0.044 0.044 0.014", "HSE06": "0.047 0.047 0.016"}, "isotropic_coupling_MHz": {"r²SCAN": 887, "LAK": 859, "HSE06": 900}, "principal_values_MHz": {"r²SCAN": [853, 855, 955], "LAK": [821, 822, 933], "HSE06": [863, 865, 972]}}, {"nucleus": "⁶⁹Ga of atom 45", "neighbours": "O at 1.84, 1.89, 1.92 and 2.11 Å; H at 1.71 Å; nearest metal Ga at 2.90 Å", "from_the_defect_Å": 1.71, "in_the_perfect_film": "O at 1.83, 1.90, 1.92, 1.97 and 2.05 Å; nearest metal Ga at 2.90 Å", "moved_from_there_Å": 0.26, "spin_in_s,_p_and_d": {"r²SCAN": "0.025 0.028 0.007", "LAK": "0.024 0.028 0.006", "HSE06": "0.025 0.028 0.007"}, "isotropic_coupling_MHz": {"r²SCAN": 487, "LAK": 466, "HSE06": 482}, "principal_values_MHz": {"r²SCAN": [466, 467, 526], "LAK": [446, 447, 505], "HSE06": [462, 463, 523]}}, {"nucleus": "¹⁷O of atom 110", "neighbours_(and_how_many_O_each_metal_has)": "Ga at 1.83 Å (4 O), Ga at 1.84 Å (4 O), Ga at 1.90 Å (3 O)", "from_the_defect_Å": 2.99, "in_the_perfect_film": "Ga at 1.85 Å (4 O), Ga at 1.85 Å (4 O), Ga at 1.86 Å (4 O)", "moved_from_there_Å": 0.07, "spin_in_s,_p_and_d": {"r²SCAN": "0.011 0.042 0.000", "LAK": "0.011 0.045 0.000", "HSE06": "0.012 0.041 0.000"}, "isotropic_coupling_MHz": {"r²SCAN": -105, "LAK": -106, "HSE06": -105}, "principal_values_MHz": {"r²SCAN": [-97, -97, -123], "LAK": [-97, -97, -123], "HSE06": [-96, -97, -123]}}, {"nucleus": "¹⁷O of atom 113", "neighbours_(and_how_many_O_each_metal_has)": "Ga at 1.87 Å (4 O), Ga at 1.92 Å (5 O), Ga at 1.99 Å (6 O)", "from_the_defect_Å": 2.27, "in_the_perfect_film": "Ga at 1.91 Å (6 O), Ga at 1.92 Å (6 O), Ga at 1.93 Å (5 O)", "moved_from_there_Å": 0.22, "spin_in_s,_p_and_d": {"r²SCAN": "0.004 0.042 0.000", "LAK": "0.005 0.045 0.000", "HSE06": "0.005 0.039 0.000"}, "isotropic_coupling_MHz": {"r²SCAN": -39.5, "LAK": -42.8, "HSE06": -38.5}, "principal_values_MHz": {"r²SCAN": [-30.3, -30.9, -57.3], "LAK": [-33.7, -34.2, -60.4], "HSE06": [-29.6, -30.1, -55.9]}}, {"nucleus": "⁶⁹Ga of atom 61", "neighbours": "O at 1.82, 1.83, 1.87 and 1.88 Å; nearest metal Ga at 2.90 Å", "from_the_defect_Å": 4.58, "in_the_perfect_film": "O at 1.82, 1.85, 1.87 and 1.88 Å; nearest metal Ga at 2.93 Å", "moved_from_there_Å": 0.05, "spin_in_s,_p_and_d": {"r²SCAN": "0.005 0.005 0.001", "LAK": "0.005 0.005 0.001", "HSE06": "0.005 0.005 0.001"}, "isotropic_coupling_MHz": {"r²SCAN": 107, "LAK": 98, "HSE06": 88}, "principal_values_MHz": {"r²SCAN": [103, 103, 115], "LAK": [93, 94, 106], "HSE06": [83, 84, 96]}}], "ESR_pattern's_standard_deviation_mT": {"whole": {"r²SCAN": 88.4, "LAK": 90.4, "HSE06": 90.3}, "without_the_nucleus_that_adds_most": {"r²SCAN": 41.0, "LAK": 39.5, "HSE06": 41.2}}, "run_times": ["r²SCAN single point with spin, and hyperfine couplings, in VASP (180 atoms): 2,188 s on 16 vCPUs (AMD EPYC).", "LAK single point with spin, and hyperfine couplings, in VASP (180 atoms): 2,231 s on 16 vCPUs (AMD EPYC).", "HSE06 single point with spin, and hyperfine couplings, in VASP (180 atoms): 3,537 s on 32 vCPUs (AMD EPYC)."]}